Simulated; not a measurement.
{"formula": "Zr2VFe5B2", "space_group": "P4/mbm", "property": "orbital make-up of the electronic states", "method": {"name": "r²SCAN, with Löwdin's projections of the states", "program": "our DFT code", "known_error": "In our tests on 61 crystals, our DFT code and VASP agreed within 0.05 eV on a centre and 1 point on a share nine times in ten, but another choice of orbitals often changes a share by 10 to 60% of itself, and typically moves a centre by 0.1 eV, or by 0.3 for an early metal's d and 0.7 for a metal's p."}, "notes": ["Our DFT code projects the states on free atoms' orbitals, made orthogonal by Löwdin's method, and our own script averages over energy, so counts and shares are approximate.", "A shell's centre is the mean energy of the middle 80% of its filled states, over all its element's atoms, and its marks are the means around their 10% and 90% points. Its count includes its share of the bonds, so a formally empty shell has one too.", "Energies are from the Fermi level, and states are counted down to −12 eV, or −17 for Zr 4d, V 3d and B 2p. A shell may have gaps between its marks, so its centre is a mean and needn't be a level. Weight in a distant band can pull a mark far out, and the centre too.", "Densities of states are of both spins, and are converged to about 5%, except beside narrow peaks and in dips. Those at the Fermi level are averaged over about 0.1 eV, so beside a steep edge they take in its tail.", "The rest of the states lies in shells that aren't named, such as most elements' outer s, or in no orbital, as between the atoms. Most metals' empty p shells aren't projected on, so their neighbours' counts and shares take in part of that weight.", "The remaining notes are on the crystal's structure and ground state.", "r²SCAN puts the magnetic metals Cr, Fe and Co too low in energy beside many of their compounds, so one that has been made can seem unstable, most of all where that element is among its competing phases.", "r²SCAN can give a metal moments that are too large, or that the real one lacks, and can choose the wrong order."], "structure": {"cell": {"a": 8.8, "c": 3.055}, "sites": [["Zr", "4g", 0.1743, 0.6743, 0], ["V", "2a", 0, 0, 0], ["Fe", "2c", 0, 0.5, 0.5], ["Fe", "8j", 0.0661, 0.2178, 0.5], ["B", "4g", 0.381, 0.881, 0]], "relaxed_in": "r²SCAN", "starting_structure": "a guess, made by putting other elements into a known structure and scaling its cell"}, "values": {"filled_shells": {"Zr 4d": {"electrons_per_atom": 3.2, "centre_eV": -2.57, "lower_mark_eV": -5.6, "upper_mark_eV": -0.6}, "V 3d": {"electrons_per_atom": 3.8, "centre_eV": -2.07, "lower_mark_eV": -3.6, "upper_mark_eV": -0.7}, "Fe 3d": {"electrons_per_atom": 6.8, "centre_eV": -2.19, "lower_mark_eV": -4.1, "upper_mark_eV": -0.6}, "B 2p": {"electrons_per_atom": 2.7, "centre_eV": -3.73, "lower_mark_eV": -5.8, "upper_mark_eV": -1.2}}, "states_at_the_fermi_level_per_eV_per_atom": 0.75, "mean_states_per_eV_per_atom_in_ranges_from_the_fermi_level": {"−1.5 to 0 eV": 1.04, "−0.3 to 0 eV": 0.81, "0 to 0.3 eV": 0.57, "0 to 1.5 eV": 0.76}, "shares_at_the_fermi_level_percent": {"Fe 3d": 70, "Zr 4d": 9, "V 3d": 7, "B 2p": 4, "the rest": 9}, "states_at_the_fermi_level_per_eV_per_atom_of_its_element": {"Zr 4d": 0.35, "V 3d": 0.56, "Fe 3d": 1.06, "B 2p": 0.15}}, "ground_state": {"method": "r²SCAN", "program": "our DFT code", "energy_above_hull_meV_per_atom": 209, "magnetic_order": "antiferromagnetic"}, "notes_on_the_results": {"notes": ["Within 1.5 eV of the Fermi level the density of states, per eV and atom and averaged over about 0.1 eV, is highest (1.38) at −1.25 eV. Within 1.5 eV of the Fermi level it is lowest (0.40) at +0.45 eV."]}, "run_times": {"this_property": ["Our DFT code, r²SCAN single point with density of states (20 atoms, 192 k-points, 1,344-point k-mesh for the density of states, spin-polarised): 8.4 min on 16 vCPUs (Intel Xeon)."]}}